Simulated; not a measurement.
{"formula": "C5H5CuN3O5", "space_group": "Pnma", "property": "magnetic ordering temperature, exchange couplings and magnons", "method": {"name": "r²SCAN+rVV10 fit to collinear orders' energies, with a classical Monte Carlo", "program": "The DFT code and UppASD 6.0.2", "known_error": "Our tests had too few crystals with such spins to give its error."}, "notes": ["The couplings are from the energies of collinear orders, with the relaxed crystal held. 15 runs were made, in cells of up to 152 atoms. The k-meshes have 8 to 18 points.", "This fit gave KCuF₃ five times its measured temperature, so with spins on Cu its temperatures may be far too high.", "The Curie–Weiss temperature is much rougher than an ordering temperature, and can have the wrong sign where couplings compete.", "A coupling's neighbours are the number of such pairs that an atom of its first site has, on average.", "With the same couplings, quantum spins S would have mean-field and Curie–Weiss temperatures (S + 1)/S times as large as these classical ones.", "The remaining notes are on the crystal's structure and ground state.", "Without a U, the gap in r²SCAN+rVV10 of a compound with moments on an open d shell can be several times too narrow.", "r²SCAN+rVV10 can choose the wrong magnetic order, or give one to a crystal that really has none."], "caution": "Some of these results are doubtful; see the notes after them.", "structure": {"cell": {"a": 7.657, "b": 6.66, "c": 14.728}, "sites": [["Cu", "4c", 0.1162, 0.25, 0.1796], ["C", "4c", 0.2837, 0.25, 0.3598], ["C", "8d", 0.0685, 0.6462, 0.2608], ["C", "8d", 0.1294, 0.6459, 0.1075], ["O", "4c", 0.0192, 0.25, 0.5317], ["O", "4c", 0.2361, 0.25, 0.9574], ["O", "4c", 0.2959, 0.25, 0.2741], ["O", "4c", 0.3607, 0.25, 0.0905], ["O", "4c", 0.418, 0.25, 0.4088], ["N", "4c", 0.3717, 0.25, 0.0041], ["N", "8d", 0.1017, 0.5449, 0.1841], ["H", "4c", 0.1553, 0.25, 0.3933], ["H", "8d", 0.0421, 0.5627, 0.3224], ["H", "8d", 0.1515, 0.5612, 0.046]], "relaxed_in": "r²SCAN+rVV10", "starting_structure": "a measured one from the Crystallography Open Database"}, "values": {"neel_temperature_K": 11, "mean_field_temperature_K": 29, "curie_weiss_temperature_K": 13, "model_keeps_the_order": true, "magnon_bandwidth_meV": 26, "fastest_magnon_speed_km_per_s": 4.3, "mean_spins_with_what_they_induce_μB": {"Cu": 1.0}, "chief_couplings": [{"pair": "Cu–Cu", "distance_Å": 4.35, "neighbours": 2, "spins": "parallel", "J_meV": 2.78}, {"pair": "Cu–Cu", "distance_Å": 6.5, "neighbours": 2, "spins": "half opposed", "J_meV": -0.08}, {"pair": "Cu–Cu", "distance_Å": 6.66, "neighbours": 2, "spins": "opposed", "J_meV": -0.98}, {"pair": "Cu–Cu", "distance_Å": 7.66, "neighbours": 2, "spins": "parallel", "J_meV": 0.02}, {"pair": "Cu–Cu", "distance_Å": 7.96, "neighbours": 4, "spins": "opposed", "J_meV": 0.0}, {"pair": "Cu–Cu", "distance_Å": 8.34, "neighbours": 4, "spins": "half opposed", "J_meV": -0.01}, {"pair": "Cu–Cu", "distance_Å": 8.58, "neighbours": 2, "spins": "half opposed", "J_meV": 0.0}]}, "ground_state": {"method": "r²SCAN+rVV10", "program": "dft", "energy_above_hull_meV_per_atom": 424, "magnetic_order": "antiferromagnetic"}, "notes_on_the_results": {"notes": ["They are fitted to E = −Σ J e·e over pairs of unit vectors, so a positive J favours parallel spins. There are 7 couplings, out to 8.6 Å, which take in those of longer bonds. The fit misses the energies by 0.00 meV per spin, where those energies span 7.6 meV per spin.", "All of one atom's couplings add up to: Cu +7.58 meV. In such a sum each counts as positive where it favours this order. In the model, parallel spins lie 2.0 meV per spin above this order, with the structure held.", "This order isn't quite stable in the model, but cooling it in UppASD finds nothing that is lower by a thousandth of its energy.", "In one direction its order has next to no stiffness, since its layers or chains are hardly coupled or since couplings cancel, and a lone layer or chain of such spins never quite orders. So the Monte Carlo's figure is only an estimate: the temperature at which the order spreads across the finite sample that was simulated, or across one of its layers. Whether and where the real crystal orders would depend on its anisotropy and on quantum fluctuations, which are left out.", "The magnons are from linear spin-wave theory without anisotropy. The lowest branch's long waves travel at up to 3.5 km/s. Another branch, with little or no gap, reaches 4.3 km/s, by the same theory in our own scripts. The second is taken as the magnons' speed."]}, "run_times": {"this_property": ["r²SCAN+rVV10 single point, 15 runs (spin-polarised): from 19 s to 49 s (both of those: 76 atoms, 18 k-points) on 16 vCPUs (AMD EPYC), summing to 8.3 min.", "UppASD, classical Heisenberg Monte Carlo temperature scan with the model's ground state and spin waves (8 spins and 72 couplings per cell, supercells of some thousands of spins): 42 s on 16 vCPUs (AMD EPYC).", "Together these used 2.4 vCPU-hours."]}}